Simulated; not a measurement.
{"formula": "Cs3Sn2Cl7", "space_group": "I4/mmm", "property": "spin–orbit splittings at the band edges", "method": {"name": "r²SCAN with spin–orbit coupling", "program": "dft", "known_error": "In our tests on 11 semiconductors with no atom heavier than tellurium, r²SCAN's split-off energies were typically 5% under the measured ones (in Carrier and Wei, arXiv:cond-mat/0403409), while its gaps are usually too narrow, and its spin splittings have had only one test against measurement (Sakano et al., arXiv:1205.3005)."}, "notes": ["The bands, and so the gap, were made self-consistent with spin–orbit coupling, with no atom moved.", "The crystal has an inversion, which with time reversal keeps every level twofold, so no band's spins are split.", "Coordinates of k are in the reciprocal axes of the conventional cell.", "The remaining notes are on the crystal's structure and ground state.", "The gap of a halide in r²SCAN+rVV10 is typically 25 to 35% too narrow, by our tests.", "With spin–orbit coupling a gap in r²SCAN+rVV10 is usually too narrow, so it needn't be nearer the real one than the gap without."], "values": {"r²SCAN_gap_without_the_coupling_eV": 1.39, "r²SCAN_gap_with_the_coupling_eV": 1.18, "valence_top_at": "zone-boundary point k = (0.5, 0.5, 0)", "conduction_bottom_at": "zone-boundary point k = (0.5, 0.5, 0)", "valence_spin_splitting_meV": 0, "valence_spin_splitting_coefficient_α_eV_Å": 0, "conduction_spin_splitting_meV": 0, "conduction_spin_splitting_coefficient_α_eV_Å": 0}, "structure": {"cell": {"a": 5.513, "c": 28.03}, "sites": [["Cs", "2a", 0, 0, 0], ["Cs", "4e", 0, 0, 0.1806], ["Sn", "4e", 0, 0, 0.4], ["Cl", "2b", 0, 0, 0.5], ["Cl", "4e", 0, 0, 0.3014], ["Cl", "8g", 0, 0.5, 0.0959]], "relaxed_in": "r²SCAN+rVV10", "starting_structure": "a calculated one from the Alexandria database"}, "ground_state": {"method": "r²SCAN+rVV10", "program": "dft", "energy_above_hull_meV_per_atom": 26, "magnetic_order": "none"}, "notes_on_the_results": {"notes": ["Without the coupling, neither edge is a threefold level that lies clear of the other bands, so no split-off energy is given."]}, "run_times": {"this_property": ["r²SCAN single point, 2 runs (12 atoms): 4 s (25 k-points) and 18 s (100 k-points) on 4 vCPUs (Intel Xeon).", "r²SCAN single point with band energies, 6 runs (12 atoms, 25 k-points): from 5 s (bands at 7 k-points) to 16 s (bands at 29 k-points) on 4 vCPUs, summing to 47 s.", "r²SCAN+SOC single point with band energies (12 atoms, 25 k-points, with a search for the band edges over many further k-points): 15 s on 16 vCPUs (Intel Xeon).", "Together these used 8.6 vCPU-minutes."]}}